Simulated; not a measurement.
{"formula": "SrGa2P2", "space_group": "R-3m", "property": "Seebeck coefficient against doping and temperature", "of": {"carriers": "electrons"}, "method": {"name": "Boltzmann equation at a constant relaxation time, on HSE06's bands with spin–orbit coupling, as our own script fitted them to its levels and r²SCAN's", "program": "The DFT code and BoltzTraP2 26.3.1", "known_error": "In our tests on 16 doped crystals with gaps under 1 eV in r²SCAN, it missed 66 measured coefficients by 20 μV/K in the median, and nine in ten by under 70. Our checks add no k-points between the lines that a note describes, so a value can occasionally be off by several times what they show, above all where many bands cross near an edge, as in a supercell."}, "notes": ["The undoped values hang on the gap, and the coefficient above all on the assumption that electrons and holes have the same relaxation time. At 300 K they hold only for a perfect crystal, since a real one's defects can outnumber so few carriers.", "Each mass is that of one parabolic band with as many electrons and the same conductivity or Seebeck coefficient. Those are of the electrons alone, and count the undoped crystal's own among them.", "The values without an axis are for grains of all orientations side by side.", "While one sign of carrier conducts, the coefficient depends on how the relaxation time changes with energy, and not on its length. The second set of values has scattering in proportion to the density of states, which in doped crystals missed measurements by more, nearly always falling short, and sometimes had the wrong sign.", "The highest power factor is sought among the dopings of 10¹⁷ to 10²¹ per cm³ that give the coefficient the carriers' own sign, and leave the Fermi level within 0.5 eV of the gap.", "Doping only moves the Fermi level in the static crystal's bands, which is crude at 10²¹ per cm³. Phonon drag and polarons are left out, and whether the crystal can be so doped or so heated isn't calculated."], "caution": "The crystal's structure or ground state is in some doubt; see the notes after the results.", "structure": {"cell": {"a": 3.919, "c": 25.236}, "sites": [["Sr", "3a", 0, 0, 0], ["Ga", "6c", 0, 0, 0.4518], ["P", "6c", 0, 0, 0.2523]], "relaxed_in": "r²SCAN", "starting_structure": "a calculated one, made by putting other elements into a structure from the Materials Project or the Crystallography Open Database and relaxing it with the learned potential PET-OMat"}, "values": {"net_doping_per_cm3": [1e+18, 1e+19, 1e+20, 1e+21], "seebeck_coefficient_microvolt_per_K": {"300 K": [-521, -324, -144, -38], "600 K": [-575, -414, -223, -75], "900 K": [-106, -430, -274, -108]}, "seebeck_coefficient_with_scattering_by_density_of_states_microvolt_per_K": {"300 K": [-474, -279, -106, -24], "600 K": [-220, -358, -173, -46], "900 K": [304, -113, -216, -71]}, "seebeck_coefficient_by_axis_microvolt_per_K": {"a": {"300 K": [-521, -325, -145, -39], "600 K": [-600, -416, -225, -76], "900 K": [-351, -455, -275, -107]}, "c": {"300 K": [-513, -317, -134, -21], "600 K": [-334, -390, -200, -70], "900 K": [335, -182, -252, -122]}}, "conductivity_over_relaxation_time_1e18_per_ohm_m_s": {"300 K": [0.083, 0.83, 8.2, 68], "600 K": [0.082, 0.79, 7.8, 66], "900 K": [0.29, 0.79, 7.3, 65]}, "conductivity_over_relaxation_time_by_axis_1e18_per_ohm_m_s": {"a": {"300 K": [0.11, 1.1, 11, 97], "600 K": [0.11, 1.1, 11, 94], "900 K": [0.28, 1.1, 10, 91]}, "c": {"300 K": [0.022, 0.22, 2.1, 9.8], "600 K": [0.023, 0.18, 1.7, 10], "900 K": [0.31, 0.21, 1.5, 11]}}, "undoped_seebeck_coefficient_microvolt_per_K": {"300 K": 272, "600 K": 94, "900 K": 38}, "undoped_seebeck_coefficient_with_scattering_by_density_of_states_microvolt_per_K": {"300 K": 905, "600 K": 459, "900 K": 310}, "undoped_seebeck_coefficient_by_axis_microvolt_per_K": {"a": {"300 K": -328, "600 K": -257, "900 K": -228}, "c": {"300 K": 895, "600 K": 488, "900 K": 355}}, "undoped_conductivity_over_relaxation_time_1e18_per_ohm_m_s": {"300 K": 4.5e-05, "600 K": 0.028, "900 K": 0.3}, "undoped_conductivity_over_relaxation_time_by_axis_1e18_per_ohm_m_s": {"a": {"300 K": 3.4e-05, "600 K": 0.022, "900 K": 0.24}, "c": {"300 K": 6.6e-05, "600 K": 0.039, "900 K": 0.41}}, "undoped_carriers_of_each_sign_per_cm3": {"300 K": 180000000000000.0, "600 K": 1.2e+17, "900 K": 1.4e+18}, "fermi_level_above_the_conduction_band_bottom_eV": {"300 K": [-0.09, -0.03, 0.05, 0.26], "600 K": [-0.24, -0.12, 0.02, 0.25], "900 K": [-0.35, -0.23, -0.04, 0.24]}, "conductivity_mass_in_electron_masses": {"300 K": [0.34, 0.34, 0.34, 0.42], "600 K": [0.36, 0.36, 0.36, 0.42], "900 K": [0.38, 0.38, 0.38, 0.44]}, "seebeck_mass_in_electron_masses": {"300 K": [1.2, 1.2, 1.2, 1.3], "600 K": [1.3, 1.3, 1.3, 1.3], "900 K": [1.3, 1.3, 1.3, 1.3]}, "highest_power_factor_over_relaxation_time_1e10_W_per_m_K2_s": {"300 K": 17, "600 K": 46, "900 K": 79}, "doping_at_that_power_factor_per_cm3": {"300 K": 1e+20, "600 K": 3e+20, "900 K": 6e+20}, "seebeck_coefficient_at_that_power_factor_microvolt_per_K": {"300 K": -129, "600 K": -139, "900 K": -144}, "gap_of_these_bands_eV": 0.56}, "ground_state": {"method": "r²SCAN", "program": "dft", "energy_above_hull_meV_per_atom": 12, "magnetic_order": "none"}, "notes_on_the_results": {"notes": ["The bands are r²SCAN's, corrected by a fit to HSE06's own levels at 57 k-points. Near the edges the fit misses a point that is left out of it by about 2 meV, on average.", "The bands have a gap of 0.56 eV, against a gap of 0.30 eV in r²SCAN with spin–orbit coupling.", "Within 0.3 eV of their bottom, the conduction bands have minima at the zone-boundary point k = (0, 0.5, 1) (3 valleys). Here k is in the reciprocal axes of the conventional cell. Valleys with a barrier of under 15 meV between them count as one. Where two bands cross, the interpolation can make the crossing look like a valley.", "The sums count the calculated bands' states within 1.2 eV of the band edges, with BoltzTraP2's limit on the Fermi function's argument (fd._FD_XMAX) set to 60. For the second set, our script finds the mean squared velocity at each energy in bins of 0.005 meV, on up to eight randomly shifted k-meshes.", "BoltzTraP2 interpolated the bands from 836 k-points that symmetry leaves distinct, and misses further points near the edges by about 1 meV. The crystal's lattice planes lie up to 8.4 Å apart, so each k-point near a band edge was put on a line of 12 across the zone, at right angles to those planes. As a check, the sums were repeated with lines of half as many, and with a Fourier series that is smoother from one line to the next, each time with other random shifts. That changes the given tables of Seebeck coefficients and conductivities by 3% or less, with a coefficient's size taken as at least 86 μV/K and at most 500.", "The undoped crystal's own electrons and holes change the coefficient by 10 μV/K or more up to 10¹⁸ per cm³ at 600 K and up to 10¹⁹ at 900 K, and the second set's often at heavier doping and lower temperature too. Those values hang on the gap, and on giving electrons and holes the same relaxation time.", "The remaining notes are on the crystal's structure and ground state.", "The crystal lies 12 meV per atom above another structure of this formula, one built by analogy with a form of SrGa₂As₂, in space group P2/m.", "In r²SCAN, a gap as narrow as this crystal's is often half the real one, or less."]}, "run_times": {"this_property": ["r²SCAN+SOC single point with band energies, 3 runs (5 atoms, 200 k-points): from 7 s (bands at 49 k-points) to 23 s (bands at 156 k-points) on 16 vCPUs (Intel Xeon), summing to 41 s.", "r²SCAN+SOC single point with band energies, 3 runs (5 atoms, 200 k-points): from 17 s (bands at 8 k-points) to 19 s (bands at 12 k-points) on 4 vCPUs (Intel Xeon), summing to 55 s.", "Gaussian-process model of a hybrid's correction to the bands, 3 runs: 1 to 2 s each on 4 vCPUs, summing to 4 s.", "HSE06+SOC single point with band energies, 2 runs (5 atoms, 81 k-points, light settings): 1.7 min (bands at 20 k-points) and 1.9 min (bands at 25 k-points) on 16 vCPUs (Intel Xeon).", "r²SCAN+SOC single point with band energies, 3 runs (5 atoms, 200 k-points, bands at 175 k-points): 33 to 54 s each on 16 vCPUs (Intel Xeon), summing to 2.3 min.", "BoltzTraP2, band interpolation and Boltzmann transport, 3 runs (5 atoms, 4 bands): from 32 s to 69 s (both of those: 836 irreducible k-points) on 4 vCPUs (AMD EPYC), summing to 2.6 min.", "BoltzTraP2, band interpolation and search for valleys (5 atoms, 4 bands, 317 irreducible k-points): 20 s on 4 vCPUs (AMD EPYC).", "Together these used 2.0 vCPU-hours."]}}